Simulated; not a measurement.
{"formula": "Ru2Rh5Pt2", "space_group": "P-1", "property": "relaxed structure and formation energy", "method": {"name": "r²SCAN", "program": "dft", "known_error": "On alloys and other crystals with few anions or none in our tests, it missed measured formation enthalpies by 0.05 eV per atom and volumes by 1.5% on average. Its competing phases and elements may have used any of our builds. Put on one zero, their energies agreed within 0.13 meV per atom in nine of ten, but about one magnetic run in fifty ended in another state."}, "notes": ["A learned potential took the relaxation's first steps, and DFT finished it. No distortion of lower symmetry was looked for, except any that an order of spins or orbitals brings, so the crystal may be unstable against one.", "The values with spin–orbit coupling rest on a further run, with no atom moved. All the others leave it out.", "The hull is built from a list of measured and predicted phases of these elements, in the same method. Most of those were relaxed by a learned potential and then loosely by DFT, which in a few left the potential's cell as it was.", "In our tests the cohesive energies of 22 transition metals missed by 0.4 eV per atom on average, and a compound carries its elements' errors in proportion.", "The states at the Fermi level are averaged over about 0.1 eV.", "A label such as Rh1 counts that element's sites, in the structure's order.", "The formation energy is relative to hcp Ru, fcc Rh and fcc Pt.", "Our list of phases has no other structure of this formula, so none was compared."], "structure": {"cell": {"a": 4.678, "b": 4.689, "c": 6.059, "alpha": 74.9, "beta": 82.55, "gamma": 80.36}, "sites": [["Ru", "2i", 0.4462, 0.2248, 0.1096], ["Rh", "1a", 0, 0, 0], ["Rh", "2i", 0.1126, 0.56, 0.7855], ["Rh", "2i", 0.2266, 0.1054, 0.5563], ["Pt", "2i", 0.3298, 0.6678, 0.3305]], "relaxed_in": "r²SCAN", "before_relaxation": {"source": "a calculated one from the Alexandria database", "space_group": "P-1", "cell": {"a": 4.724, "b": 4.734, "c": 6.116, "alpha": 74.94, "beta": 82.52, "gamma": 80.38}, "sites": [["Ru", "2i", 0.446, 0.2244, 0.1095], ["Rh", "1a", 0, 0, 0], ["Rh", "2i", 0.1126, 0.5594, 0.7846], ["Rh", "2i", 0.2266, 0.1063, 0.5561], ["Pt", "2i", 0.3301, 0.6679, 0.3302]]}}, "values": {"formation_energy_eV_per_atom": -0.012, "energy_above_hull_meV_per_atom": 24, "cohesive_energy_eV_per_atom": 5.7, "band_gap_eV": 0.0, "states_at_fermi_level_per_eV_per_atom": 1.12, "unenhanced_sommerfeld_coefficient_mJ_per_K2_per_mol_of_atoms": 2.65, "density_g_per_cm3": 14.59, "volume_Å3_per_atom": 14.0, "magnetic_order": "none", "formation_energy_with_spin_orbit_eV_per_atom": -0.014, "band_gap_with_spin_orbit_eV": 0.0, "states_at_fermi_level_with_spin_orbit_per_eV_per_atom": 1.12, "dimensions_of_bonding": 3, "is_polar": false, "nearest_neighbours_Å": {"Rh–Rh": 2.63, "Ru–Rh": 2.66, "Rh–Pt": 2.68}, "neighbours": {"Ru": "7 Rh at 2.66 to 2.72 Å, 2 Ru at 2.67 and 2.72 Å and 3 Pt (1 at 2.69, 1 at 2.70 and 1 at 2.72 Å) [cuboctahedron]", "Rh1": "6 Rh (2 at 2.66 and 4 at 2.71 Å), 2 Pt at 2.68 Å and 4 Ru (2 at 2.70 and 2 at 2.71 Å) [cuboctahedron]", "Rh2": "6 Rh at 2.63 to 2.78 Å, 3 Ru (1 at 2.66, 1 at 2.67 and 1 at 2.70 Å) and 3 Pt (2 at 2.72 and 1 at 2.76 Å) [cuboctahedron]", "Rh3": "6 Rh at 2.65 to 2.78 Å, 2 Ru at 2.69 and 2.72 Å and 4 Pt at 2.70 to 2.73 Å [cuboctahedron]", "Pt": "8 Rh at 2.68 to 2.76 Å, 3 Ru (1 at 2.69, 1 at 2.70 and 1 at 2.72 Å) and 1 Pt at 2.75 Å [cuboctahedron]"}, "lowest_mixture_of_other_formulas": [{"formula": "RuRh2Pt", "space_group": "P4/mmm", "share_of_atoms": 0.889, "formation_energy_eV_per_atom": -0.04, "structure_is_from": "our own calculations"}, {"formula": "Rh", "share_of_atoms": 0.111}], "energy_above_that_mixture_meV_per_atom": 24}, "notes_on_the_results": {"notes": ["No lower state came from starting with parallel or opposed spins."]}, "run_times": {"relaxation_and_ground_state": ["The learned potential PET-MAD, first guess at the structure, which DFT may not use (9 atoms): 9 s on 4 vCPUs (Intel Xeon).", "r²SCAN single point, 2 runs (9 atoms): 20 s (80 k-points, spin-polarised) and 20 s (280 k-points, light settings) on 4 vCPUs (AMD EPYC).", "r²SCAN single point, 20 runs: from 8 s (9 atoms, 280 k-points, spin-polarised, light settings) to 40 s (18 atoms, 144 k-points, spin-polarised, light settings) on 16 vCPUs (AMD EPYC), summing to 5.2 min.", "r²SCAN relaxation, 2 runs (9 atoms): 18 s (320 k-points, 6 steps) and 29 s (756 k-points, 4 steps) on 16 vCPUs (AMD EPYC).", "r²SCAN single point with band energies (9 atoms, 378 k-points, bands at 874 k-points): 23 s on 16 vCPUs (AMD EPYC).", "r²SCAN single point with density of states (9 atoms, 144 k-points, 1,152-point k-mesh for the density of states): 9 s on 16 vCPUs (AMD EPYC).", "r²SCAN+SOC single point with density of states (9 atoms, 144 k-points, 1,152-point k-mesh for the density of states): 56 s on 16 vCPUs (AMD EPYC).", "Together these used 2.0 vCPU-hours."]}}